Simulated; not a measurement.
{"formula": "Tl3Nd2SmSe6", "space_group": "C2/m", "property": "effective masses", "method": {"name": "r²SCAN+rVV10 without spin–orbit coupling or phonons, as the bare bands' conductivity masses, averaged over each edge's carriers at 300 K", "program": "Our DFT code and BoltzTraP2 26.3.1", "known_error": "We have no test with 4f electrons in the core, and in our tests against HSE06 with spin–orbit coupling, r²SCAN's mean masses were 8% off for the electrons of 12 semiconductors and 13% off for the holes of nine, which were mostly too light."}, "notes": ["A carrier's mass is the harmonic mean over directions.", "The distance to the next band is the least at one k-point, among the states within 0.1 eV of the edge.", "Spin–orbit coupling on its heavy atoms can change the masses markedly.", "Real 4f levels, which are left out, can lie within the gap, and then take the place of a band edge.", "Coordinates of k are in the reciprocal axes of the conventional cell.", "The remaining notes are on the crystal's structure and ground state.", "Nd and Sm are calculated as trivalent, with their 4f electrons held in the core, so those moments and levels are left out. Their PAW files are pslibrary's, regenerated with an added f projector that was set by agreement with VASP.", "Sm's empty 4f level may really lie below the conduction band, and narrow the gap.", "The gap in r²SCAN+rVV10 is typically 20 to 30% too narrow, by our tests.", "The ground state's values with spin–orbit coupling are our DFT code's without it, plus the changes that VASP finds in r²SCAN, since our DFT code can't add it with our PAW files that hold 4f electrons in the core."], "structure": {"cell": {"a": 7.374, "b": 12.772, "c": 8.054, "beta": 107.77}, "sites": [["Tl", "2a", 0, 0, 0], ["Tl", "4g", 0, 0.3326, 0], ["Nd", "4h", 0, 0.1666, 0.5], ["Sm", "2d", 0, 0.5, 0.5], ["Se", "4i", 0.2412, 0, 0.7132], ["Se", "8j", 0.2357, 0.3351, 0.7123]], "relaxed_in": "r²SCAN+rVV10", "starting_structure": "a calculated one from the Alexandria database"}, "values": {"electron_mass_mₑ": 0.72, "electron_masses_by_direction_mₑ": {"along a": 0.5, "along b": 0.51, "normal to the ab plane": 4.7}, "electron_density_of_states_mass_mₑ": 2.5, "effective_density_of_conduction_states_at_300_K_per_cm3": 9.7e+19, "conduction_bottom_at": "zone-boundary point k = (0.5, 0.5, −0.5)", "distance_to_the_next_conduction_band_eV": 0.24, "hole_mass_mₑ": 0.29, "hole_masses_by_direction_mₑ": {"normal to the ab plane": 0.19, "along a": 0.39, "along b": 0.39}, "hole_density_of_states_mass_mₑ": 0.29, "effective_density_of_valence_states_at_300_K_per_cm3": 3.9e+18, "valence_top_at": "zone-boundary point k = (0, 0, 0.5)", "distance_to_the_next_valence_band_eV": 1.03}, "ground_state": {"method": "r²SCAN+rVV10", "program": "our DFT code", "energy_above_hull_meV_per_atom": 0, "magnetic_order_without_4f_moments": "none"}, "run_times": {"this_property": ["Our DFT code, r²SCAN+rVV10 single point with band energies, 6 runs (12 atoms, 3×3×3 k-mesh): from 11 s (bands at 55 k-points) to 48 s (bands at 320 k-points) on 16 vCPUs (Intel Xeon), summing to 2.5 min.", "BoltzTraP2, band interpolation and Boltzmann transport (12 atoms, 4 bands, 724 irreducible k-points): 26 s on 4 vCPUs (Intel Xeon).", "Together these used 42 vCPU-minutes."]}}